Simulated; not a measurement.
{"material": "amorphous SiO₂/largely crystalline HfO₂ with an oxide layer of 50% Ag and 50% V", "family": "dipole layers between amorphous silica and largely crystalline hafnia", "design": {"dopant": "Ag", "codopant": "V", "share": 50}, "added_cations_1e14_per_cm2": {"Ag": 3.63, "V": 3.63}, "method": "Learned potentials made this structure. NEP89 quenched the two films, and PET-MAD relaxed them, and then, with every mass set to 25 u, melted the middle of the stack at 5000 K, held it at 3200 K for 4.5 ps, cooled it to 1400 K in 9 ps and then to 100 K, and relaxed it. r²SCAN at 500 eV (PAW, Γ point, dipole correction) then relaxed it for up to 12 steps, towards 0.12 eV/Å. Atoms tagged 0 stayed where the potentials put them, and those tagged 2 moved as one body. The undoped stacks' and crystalline oxides' values were calculated beforehand in the DFT code, with the same PAW files. A threshold shift is the vacuum step of a blank, which is the same stack with a layer of HfO₂, less this stack's.", "check_against_measurements": "This method missed its check: for six elements, differences between mean shifts were 0.32 V off, where 0.25 was allowed and predicting no change gives 0.44. That supports a large change's direction, and not its size. The other quantities are unchecked. No measured shift was compared for Ag. No measured shift was compared for V.", "limits": "There is no silicon channel, gate metal or fixed charge, and the layer was put at the interface by hand. The potentials have no explicit long-range electrostatics. PET-MAD's energies favour large dipoles more than r²SCAN's do, so it probably exaggerates differences between layers. The slab's free faces can set its gap. The melt's height is fixed by an assumed volume for each oxide, which the added thickness mostly repeats.", "note": "This is one small glass. Its step scatters from glass to glass by 0.6 to 1.2 V, depending on the layer, so only the mean of many is a prediction. A state's shares are as the DFT code divides it among the atoms, and another division would give other shares.", "zero_of_the_shifts": "The blank only adds HfO₂ to HfO₂, which should shift nothing, yet its vacuum step lies 0.26 ± 0.05 V from that of the stack with no layer, for an unknown cause. So the zero of these shifts is unsure by about that much, and those from the blank were mostly more negative than the measured ones.", "threshold_shift_of_all_cells_V": {"mean": -0.588, "standard_error": 0.077, "cells": 123, "mean_from_the_stack_with_no_layer": -0.32}, "r2SCAN": {"vacuum_step_hafnia_less_silica_eV": -1.477, "slab_gap_eV": 0.979, "highest_filled_state_shares": {"Si": 0.01, "O": 0.45, "Hf": 0.02, "Ag": 0.51, "V": 0.01}, "lowest_empty_state_shares": {"Si": 0.0, "O": 0.22, "Hf": 0.03, "Ag": 0.0, "V": 0.75}, "threshold_shift_V": -0.149, "largest_force_left_eV_per_angstrom": 1.824, "dopants": {"Ag": {"effective_coordination_number": 3.38, "oxygen_bond_angstrom": 2.286, "share_of_its_oxygens_on_Si": 0.54, "share_of_its_oxygens_on_Hf": 0.46}, "V": {"effective_coordination_number": 4.21, "oxygen_bond_angstrom": 1.744, "share_of_its_oxygens_on_Si": 0.28, "share_of_its_oxygens_on_Hf": 0.56}}, "Si_O_Si_bridges": 43, "oxygens_on_one_Si": 11, "O_O_bonds": 0}, "structure_from_the_learned_potentials": {"cell_angstrom": [10.5, 10.5, 29.0], "elements": "Si Si O O Si O O Si O Si Si Si O O O O Si Si O O O O Si O O O O O Si O Si O O O O O Si O Si O Si O O O O O O O O O Si O Si Si Si Si O Si O O O O O Si Si O O O O O O Si O O O O O O Hf O O O O O Hf O O Hf O Hf O O Hf O O O Hf Hf O Hf Hf O O Hf O O O O Hf Hf O Hf Hf Hf O O O O Hf O O O O O O O Hf O Hf Hf O O Hf O O O O Hf Hf Hf O Hf O O Ag O V O O V Ag O O V O V Ag Ag O O O O O O", "tags": "10011110111001011101001010100101101010011100011111101000111000010011101011221221211222222111112112122221121222212121111222111111212221212121112211111111111111111111", "positions_angstrom": [[6.679, 4.61, 12.333], [10.06, 7.42, 6.247], [2.42, 7.739, 7.386], [3.43, 7.958, 9.672], [9.623, 9.984, 16.532], [0.804, 3.567, 9.426], [6.851, 4.971, 10.727], [6.4, 3.985, 6.794], [5.014, 10.345, 10.434], [2.795, 0.886, 14.144], [8.113, 2.215, 11.516], [7.18, 6.887, 5.941], [9.618, 8.591, 7.299], [2.456, 0.608, 10.49], [2.889, 2.609, 8.31], [9.117, 10.188, 10.54], [1.021, 3.794, 11.017], [8.01, 4.56, 9.542], [6.654, 5.325, 5.851], [10.158, 6.635, 13.647], [2.307, 5.9, 5.59], [6.117, 7.909, 5.21], [3.987, 4.783, 11.366], [0.992, 3.598, 6.784], [4.343, 4.317, 9.861], [8.722, 7.001, 5.381], [9.64, 7.591, 11.379], [6.251, 1.048, 8.358], [8.091, 9.01, 7.664], [5.054, 4.296, 12.472], [3.432, 8.661, 8.236], [1.215, 1.242, 13.944], [8.392, 0.504, 16.924], [0.709, 1.144, 8.231], [8.599, 3.143, 10.246], [4.889, 4.062, 7.363], [0.13, 6.493, 12.099], [2.571, 5.163, 8.064], [4.986, 8.916, 5.835], [0.057, 4.949, 11.636], [1.623, 0.134, 9.165], [3.358, 2.151, 14.999], [0.806, 8.001, 5.343], [0.138, 6.085, 7.008], [6.625, 2.439, 6.212], [3.663, 0.867, 12.749], [7.104, 1.121, 10.88], [7.206, 5.718, 13.378], [0.825, 2.344, 11.654], [8.904, 5.847, 9.475], [3.056, 7.604, 11.195], [2.778, 10.134, 8.228], [0.268, 1.2, 12.625], [1.266, 2.675, 8.119], [3.678, 4.028, 8.43], [6.469, 0.862, 6.733], [4.054, 6.402, 11.566], [3.682, 10.494, 11.376], [7.359, 3.168, 12.576], [7.447, 4.266, 7.993], [7.717, 10.283, 6.677], [4.834, 8.659, 7.442], [3.55, 8.438, 5.149], [6.461, 0.212, 9.726], [1.484, 5.181, 6.838], [7.299, 7.582, 7.427], [2.483, 4.256, 11.566], [7.34, 9.409, 9.135], [9.184, 1.484, 12.53], [5.354, 0.035, 5.808], [3.4, 8.988, 11.972], [2.321, 7.546, 5.771], [0.512, 0.353, 16.619], [1.894, 7.848, 16.435], [3.731, 4.275, 23.8], [6.176, 7.769, 23.848], [7.223, 9.364, 18.431], [6.496, 6.017, 22.036], [7.613, 0.769, 22.316], [2.705, 4.144, 20.068], [3.775, 6.014, 21.84], [10.384, 7.807, 19.982], [2.617, 7.763, 20.209], [9.03, 9.517, 21.839], [7.614, 4.268, 22.322], [8.984, 7.77, 23.797], [3.73, 0.77, 23.791], [2.365, 7.766, 22.317], [6.171, 0.765, 23.841], [1.297, 4.465, 18.548], [5.124, 0.588, 19.285], [2.624, 6.088, 18.355], [8.974, 9.342, 19.656], [0.536, 10.118, 12.244], [8.978, 0.771, 23.792], [7.448, 8.529, 12.945], [1.301, 7.74, 18.485], [10.278, 6.017, 23.425], [10.367, 4.36, 20.047], [2.365, 4.268, 22.322], [5.03, 9.515, 23.419], [6.495, 2.519, 22.034], [1.25, 9.518, 22.038], [8.322, 7.572, 14.308], [4.396, 4.295, 16.21], [6.175, 4.264, 23.851], [3.007, 2.39, 17.914], [9.024, 2.522, 21.839], [5.027, 6.016, 23.427], [2.361, 0.769, 22.32], [3.774, 2.525, 21.841], [9.195, 6.066, 19.72], [7.616, 7.767, 22.321], [4.134, 2.47, 19.7], [1.246, 6.017, 22.03], [10.355, 0.572, 19.629], [7.896, 0.828, 20.093], [7.86, 7.653, 20.184], [9.424, 2.523, 19.738], [8.982, 4.275, 23.797], [3.778, 9.515, 21.835], [1.244, 2.518, 22.03], [0.092, 6.042, 18.127], [5.443, 5.646, 18.222], [9.336, 9.072, 15.24], [0.419, 2.66, 18.324], [1.358, 0.856, 18.328], [1.727, 4.209, 16.405], [10.277, 9.516, 23.427], [4.06, 6.06, 19.73], [0.926, 7.765, 23.847], [0.921, 0.769, 23.849], [5.027, 2.518, 23.426], [8.052, 2.836, 18.336], [0.925, 4.265, 23.848], [7.803, 4.323, 20.246], [3.734, 7.768, 23.79], [3.91, 9.489, 19.733], [10.276, 2.518, 23.424], [6.496, 7.533, 17.854], [3.784, 7.426, 14.61], [6.995, 1.007, 18.296], [6.501, 9.516, 22.028], [9.024, 6.019, 21.839], [0.931, 6.029, 15.334], [3.102, 10.076, 15.05], [3.162, 3.278, 16.305], [4.699, 8.408, 16.967], [5.7, 2.802, 18.265], [6.592, 4.318, 18.872], [7.458, 7.339, 10.543], [2.706, 0.917, 20.159], [7.167, 7.339, 15.988], [10.253, 9.21, 10.976], [7.762, 5.763, 18.275], [3.389, 8.468, 15.824], [5.634, 5.7, 15.081], [5.45, 8.13, 13.398], [5.087, 7.844, 19.545], [5.28, 4.258, 20.156], [0.824, 9.288, 9.59], [9.931, 8.948, 17.839], [2.413, 9.557, 18.378], [1.577, 7.143, 11.656]]}, "structure_after_r2SCAN": {"cell_angstrom": [10.5, 10.5, 29.0], "elements": "Si Si O O Si O O Si O Si Si Si O O O O Si Si O O O O Si O O O O O Si O Si O O O O O Si O Si O Si O O O O O O O O O Si O Si Si Si Si O Si O O O O O Si Si O O O O O O Si O O O O O O Hf O O O O O Hf O O Hf O Hf O O Hf O O O Hf Hf O Hf Hf O O Hf O O O O Hf Hf O Hf Hf Hf O O O O Hf O O O O O O O Hf O Hf Hf O O Hf O O O O Hf Hf Hf O Hf O O Ag O V O O V Ag O O V O V Ag Ag O O O O O O", "tags": "10011110111001011101001010100101101010011100011111101000111000010011101011221221211222222111112112122221121222212121111222111111212221212121112211111111111111111111", "positions_angstrom": [[6.455, 4.498, 12.221], [10.06, 7.42, 6.247], [2.42, 7.739, 7.386], [3.456, 7.804, 9.592], [9.142, 9.963, 15.88], [0.732, 3.598, 9.338], [6.687, 4.846, 10.626], [6.4, 3.985, 6.794], [4.913, 10.12, 10.304], [2.754, 0.924, 13.888], [7.938, 2.079, 11.532], [7.18, 6.887, 5.941], [9.618, 8.591, 7.299], [2.419, 0.64, 10.448], [2.889, 2.609, 8.31], [9.269, 10.657, 10.142], [0.83, 3.614, 10.955], [7.968, 4.436, 9.592], [6.654, 5.325, 5.851], [9.555, 6.732, 12.86], [2.307, 5.9, 5.59], [6.117, 7.909, 5.21], [3.699, 4.668, 11.386], [0.992, 3.598, 6.784], [4.219, 4.329, 9.894], [8.722, 7.001, 5.381], [9.221, 7.859, 10.712], [6.251, 1.048, 8.358], [8.091, 9.01, 7.664], [4.847, 4.242, 12.426], [3.432, 8.661, 8.236], [1.209, 1.331, 13.645], [7.901, 0.441, 16.319], [0.709, 1.144, 8.231], [8.413, 2.957, 10.228], [4.889, 4.062, 7.363], [-0.511, 6.393, 11.275], [2.571, 5.163, 8.064], [4.986, 8.916, 5.835], [-0.116, 4.713, 11.617], [1.603, 0.142, 9.134], [3.41, 2.238, 14.575], [0.806, 8.001, 5.343], [0.138, 6.085, 7.008], [6.625, 2.439, 6.212], [3.752, 0.624, 12.627], [6.937, 0.936, 10.96], [6.942, 5.655, 13.219], [0.492, 2.092, 11.327], [9.035, 5.616, 9.838], [2.626, 7.46, 10.967], [2.778, 10.134, 8.228], [0.064, 1.097, 12.512], [1.266, 2.675, 8.119], [3.678, 4.028, 8.43], [6.469, 0.862, 6.733], [3.51, 6.271, 11.633], [3.577, 10.314, 11.237], [7.148, 3.085, 12.52], [7.447, 4.266, 7.993], [7.717, 10.283, 6.677], [4.834, 8.659, 7.442], [3.55, 8.438, 5.149], [6.388, 0.12, 9.695], [1.484, 5.181, 6.838], [7.299, 7.582, 7.427], [2.312, 3.879, 11.593], [7.344, 9.386, 9.123], [8.986, 1.423, 12.621], [5.354, 0.035, 5.808], [2.949, 8.861, 11.763], [2.321, 7.546, 5.771], [0.012, 0.329, 15.954], [1.362, 7.782, 15.768], [3.246, 4.208, 23.075], [5.692, 7.702, 23.123], [6.68, 9.407, 17.897], [6.012, 5.95, 21.311], [7.128, 0.702, 21.591], [2.199, 4.111, 19.394], [3.291, 5.947, 21.114], [9.858, 7.739, 19.307], [2.123, 7.712, 19.457], [8.545, 9.45, 21.114], [7.129, 4.201, 21.597], [8.499, 7.702, 23.072], [3.245, 0.703, 23.066], [1.88, 7.699, 21.592], [5.687, 0.698, 23.116], [0.792, 4.376, 17.83], [4.601, 0.575, 18.596], [2.093, 6.012, 17.657], [8.489, 9.352, 18.946], [0.238, 9.993, 12.209], [8.493, 0.704, 23.067], [7.015, 8.46, 12.389], [0.752, 7.669, 17.808], [9.793, 5.95, 22.7], [9.9, 4.288, 19.349], [1.88, 4.201, 21.597], [4.545, 9.448, 22.694], [6.01, 2.452, 21.308], [0.765, 9.451, 21.313], [7.872, 7.557, 13.811], [3.715, 4.636, 15.668], [5.691, 4.197, 23.126], [2.414, 2.537, 17.266], [8.539, 2.455, 21.114], [4.542, 5.949, 22.702], [1.877, 0.702, 21.595], [3.29, 2.458, 21.116], [8.729, 5.963, 18.995], [7.132, 7.7, 21.596], [3.609, 2.404, 18.996], [0.761, 5.95, 21.305], [9.847, 0.527, 18.929], [7.396, 0.839, 19.387], [7.349, 7.54, 19.345], [8.879, 2.478, 19.013], [8.497, 4.208, 23.072], [3.293, 9.448, 21.11], [0.76, 2.451, 21.305], [-0.426, 5.964, 17.415], [4.967, 5.639, 17.609], [8.892, 9.091, 14.572], [-0.166, 2.609, 17.592], [0.855, 0.855, 17.649], [1.134, 4.144, 15.61], [9.792, 9.449, 22.702], [3.536, 5.983, 19.045], [0.442, 7.698, 23.122], [0.436, 0.702, 23.124], [4.542, 2.45, 22.701], [7.475, 2.814, 17.625], [0.44, 4.198, 23.122], [7.338, 4.226, 19.544], [3.249, 7.701, 23.065], [3.474, 9.342, 18.861], [9.791, 2.451, 22.699], [6.117, 7.475, 17.498], [3.541, 7.65, 14.394], [6.438, 0.988, 17.582], [6.016, 9.449, 21.303], [8.539, 5.952, 21.114], [0.325, 5.88, 14.454], [2.836, 10.215, 14.97], [2.683, 3.42, 15.657], [4.086, 8.501, 16.919], [5.128, 2.792, 17.502], [6.088, 4.233, 18.179], [6.9, 7.239, 10.43], [2.189, 0.88, 19.412], [6.727, 7.474, 15.6], [10.043, 9.397, 10.707], [7.286, 5.591, 17.569], [2.881, 8.539, 15.584], [5.242, 5.833, 14.766], [5.074, 8.272, 13.031], [4.645, 7.702, 19.152], [4.809, 4.171, 19.478], [0.848, 9.28, 9.55], [9.412, 8.89, 17.162], [1.819, 9.506, 17.65], [1.062, 6.974, 11.0]]}, "run_times": ["melt and quench of 2 cells with the learned potential PET-MAD, 64 runs (164 atoms): 2,254 to 5,257 s each on 4 vCPUs (AMD EPYC, Intel Xeon).", "r²SCAN relaxation, 126 runs (164 atoms): 85 to 1,202 s each on 16 vCPUs (AMD EPYC, Intel Xeon).", "HSE06 single point, 4 runs (164 atoms): 884 to 1,703 s each on 16 vCPUs (Intel Xeon)."]}